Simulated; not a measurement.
{"formula": "Sr2Ag3ZnAl4", "space_group": "P-4m2", "property": "Bader charges", "method": {"name": "r²SCAN, with Bader's analysis of the density", "program": "our DFT code", "known_error": "In our tests on over 100 crystals, our DFT code's and VASP's mean charges of an element differed by 0.01 e in the median, and by about 0.3 e at most, in perchlorates, where our DFT code's match a calculation with all the electrons."}, "notes": ["Sites are numbered by element in the order of the structure's list, and are given only where an element's atoms differ by 0.05 e or more.", "A Bader charge is not an oxidation state: in a salt it's usually smaller, and in an alloy it also counts how the atoms share the space.", "Our own script averages the atoms' charges, and gives any maximum of the density on a bond between two like atoms of a non-metal or metalloid to those atoms.", "Electrons between the atoms, as in an electride, count as an atom's unless the density has a maximum there."], "structure": {"cell": {"a": 4.466, "c": 10.878}, "sites": [["Sr", "2g", 0, 0.5, 0.2466], ["Ag", "1a", 0, 0, 0], ["Ag", "2g", 0, 0.5, 0.6322], ["Zn", "1b", 0.5, 0.5, 0], ["Al", "1c", 0.5, 0.5, 0.5], ["Al", "1d", 0, 0, 0.5], ["Al", "2g", 0, 0.5, 0.8748]], "relaxed_in": "r²SCAN", "starting_structure": "a calculated one from the Alexandria database"}, "values": {"mean_charges_e": {"Sr": 1.38, "Ag": -1.7, "Zn": -0.8, "Al": 0.79}, "charges_of_unlike_sites_e": {"Ag1": -1.35, "Ag2": -1.88, "Al1": 0.88, "Al2": 0.88, "Al3": 0.69}, "mean_basin_volumes_Å3": {"Sr": 19.4, "Ag": 30.6, "Zn": 22.9, "Al": 15.8}}, "ground_state": {"method": "r²SCAN", "program": "our DFT code", "energy_above_hull_meV_per_atom": 50, "magnetic_order": "none"}, "run_times": {"this_property": ["Our DFT code, r²SCAN single point with Bader charges (10 atoms, 384 k-points): 35 s on 4 vCPUs (AMD EPYC)."]}}